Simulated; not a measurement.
{"formula": "SiTe", "space_group": "Cmc2_1", "property": "point defect", "of": {"defect": "Si vacancy"}, "method": {"name": "r²SCAN+rVV10 supercell at one k-point, searched from several starting structures in PBEsol, corrected for its size, and set against HSE06's band edges", "program": "VASP 6.6.1, with our DFT code for the band edges and the permittivity, and pydefect 0.10.1 for the correction", "known_error": "This sort of defect wasn't checked systematically, but donors' levels deeper than 0.1 eV were 0.4 eV from measured ones on average, and anion vacancies' 0.6 eV; formation energies were 0.5 eV off for Schottky and Frenkel pairs, nearly all in halides, and a like calculation of neutral oxygen vacancies was 0.8 eV off."}, "notes": ["Charges from +2 to −2 were calculated, in a supercell of 48 atoms whose images lie 11.5 Å apart. There, at one mean-value k-point, away from Γ, VASP relaxed 13 defect structures with PBEsol, and then, with r²SCAN+rVV10, the best at each charge that the defect held. A relaxation stops, often at its first step in the second functional, once it is predicted to gain under 4 meV more in the first or 8 meV in the second, and that gain is counted. One that runs out of steps may have up to 50 meV left. The size correction (after Kumagai and Oba) uses a static permittivity of 9.4 to 15.7 by axis.", "Only the nearest neighbours are listed, so longer bonds may be left out.", "The remaining notes are on the crystal's structure and ground state.", "Without spin–orbit coupling, a narrow gap in r²SCAN+rVV10 of a compound of Sb, Te, Hg or Tl can be too wide as well as too narrow."], "caution": "Some of these results are doubtful; see the notes after them.", "values": {"stable_charges": null, "transition_levels": null, "formation_energy_with_fermi_level_at_valence_band_top_eV": null, "formation_energy_with_fermi_level_in_mid_gap_eV": null}, "structure": {"cell": {"a": 3.839, "b": 14.692, "c": 4.066}, "sites": [["Si", "4a", 0, 0.0414, 0], ["Te", "4a", 0, 0.3496, 0.3936]], "relaxed_in": "r²SCAN+rVV10", "starting_structure": "a calculated one from the Alexandria database"}, "ground_state": {"method": "r²SCAN+rVV10", "program": "our DFT code", "energy_above_hull_meV_per_atom": 58, "magnetic_order": "none"}, "notes_on_the_results": {"notes": ["The band edges are HSE06's, by our DFT code, 1.0 eV apart. Aligned by the mean electrostatic potential, HSE06's valence-band top lies 0.24 eV below r²SCAN+rVV10's, and its conduction-band bottom 0.09 eV above r²SCAN+rVV10's, whose gap is 0.65 eV with the supercell's settings. These values leave out spin–orbit coupling, which narrows the ground state's gap by 0.06 eV. Unless it is said below, a deep level stays put while those edges move, so its depth changes by that edge's shift.", "The defect's levels aren't settled, since at a charge of +2 and −2 the whole cell rearranged. Started from the same rearrangement, the perfect supercell gains nothing that matters in PBEsol, so the rearrangement is the defect's own, and reaches too far for this cell.", "The study goes on without counting those runs of the defect, so none of the numbers below is settled. That leaves no calculated state at a charge of +2 and −2, though one there may be stable. It may lie far lower, so any formation energy below may be far too high, and any charge beyond those that were calculated is a guess. As the Fermi level rises through the gap, the defect's charge goes from 0 to −1. (0/−1) lies 0.93 eV above the valence-band top and 0.06 eV below the conduction-band bottom.", "At a charge of 0, one Te atom nearby moves 1.4 Å towards the site, and then has 3 Si at 2.61 to 2.87 Å, and 4 atoms have between them formed 3 Si–Te bonds of 2.67 to 2.87 Å. At a charge of −1, with one unpaired electron and 41% of the atoms' spin on one Si and one Te, one Te atom nearby moves 1.3 Å towards the site, and then has 3 Si at 2.58 to 3.02 Å, and 4 atoms have between them formed 2 Si–Te bonds of 2.65 to 2.94 Å.", "Formation energy, not settled: 0.91 eV with the Fermi level in mid-gap (0.91 eV at the valence-band top and 0.85 eV at the conduction-band bottom), under the conditions of growth that favour the defect most, with a chemical potential, counted from the element at 0 K, of 0.00 eV for Si, in equilibrium with elemental Si. These energies put the crystal 58 meV per atom above its competing phases of other formulas, so it is taken as level with them, which narrows the chemical potentials' range or fixes them.", "At a charge of +2 and −2 at least one starting structure didn't settle, or rearranged the whole cell, and is left out.", "These further numbers aren't settled. States at a charge of +2 and −2 aren't counted, since the whole cell rearranged. If they are counted, then by r²SCAN+rVV10's own states, at +2, 0, −1 and −2, (0/−2) lies 0.43 eV below the conduction-band bottom, and the uncounted state at a charge of +2 misses being stable by 0.12 eV. A carrier in a wide orbital is counted from its band edge there, and moves with it from r²SCAN to HSE06. The energy of so spread a hole depends on the cell. At its one k-point, the perfect crystal's highest filled level lies 0.17 eV below the valence-band top."]}, "run_times": {"this_property": ["Our DFT code, r²SCAN single point, 2 runs (4 atoms): 3 s (72 k-points) and 5 s (336 k-points) on 4 vCPUs.", "Our DFT code, r²SCAN single point with band energies, 3 runs (4 atoms): from 9 s (189 k-points, bands at 4 k-points) to 19 s (216 k-points, bands at 203 k-points) on 4 vCPUs (Intel Xeon), summing to 42 s.", "Our DFT code, HSE06 single point with band energies (4 atoms, 189 k-points, bands at 7 k-points): 2.0 min on 16 vCPUs (AMD EPYC).", "Our DFT code, r²SCAN DFPT Γ-point phonons, permittivity and Born charges with their ground state (4 atoms, 336 k-points, further k-points of its own for the field's response): 1.7 min on 4 vCPUs (Intel Xeon 6975P-C).", "pydefect, finite-size charge corrections, 13 runs: 2 to 3 s each on 4 vCPUs, summing to 33 s.", "Its runs, timed or not, include those on the perfect crystal, and any on an element, but not those behind its hull of competing phases."]}}